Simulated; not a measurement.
{"formula": "CaBiTiO5", "space_group": "P2_1/c", "property": "orbital make-up of the electronic states", "method": {"name": "r²SCAN, with Löwdin's projections of the states", "program": "our DFT code", "known_error": "In our tests on 61 crystals, our DFT code and VASP agreed within 0.05 eV on a centre and 1 point on a share nine times in ten, but another choice of orbitals often changes a share by 10 to 60% of itself, and typically moves a centre by 0.1 eV, or by 0.3 for an early metal's d and 0.7 for a metal's p."}, "notes": ["Our DFT code projects the states on free atoms' orbitals, made orthogonal by Löwdin's method, and our own script averages over energy, so counts and shares are approximate.", "A shell's centre is the mean energy of the middle 80% of its filled states, over all its element's atoms, and its marks are the means around their 10% and 90% points. Its count includes its share of the bonds, so a formally empty shell has one too.", "What a shell has below the lowest energy that is counted, as in the 2s bands of N, O and F, is left out, so its count can be short.", "Energies are from the Fermi level, and states are counted down to −12 eV, or −17 for Bi 6s. A shell may have gaps between its marks, so its centre is a mean and needn't be a level. Weight in a distant band can pull a mark far out, and the centre too.", "Densities of states are of both spins, and are converged to about 5%, except beside narrow peaks and in dips. Those at the Fermi level are averaged over about 0.1 eV, so beside a steep edge they take in its tail.", "The rest of the states lies in shells that aren't named, such as most elements' outer s, or in no orbital, as between the atoms. Most metals' empty p shells aren't projected on, so their neighbours' counts and shares take in part of that weight.", "The empty d shell of Ca is projected on for the shares, and not for the counts.", "The d shell of Ca is wide enough to take in part of the neighbours' states, so its weight at the Fermi level can be too high.", "These states are calculated without spin–orbit coupling, which would split Bi 6p."], "caution": "The crystal's structure or ground state is in some doubt; see the notes after the results.", "values": {"filled_shells": {"Bi 6s": {"electrons_per_atom": 1.4, "centre_eV": -8.7, "lower_mark_eV": -10.1, "upper_mark_eV": -0.6}, "Bi 6p": {"electrons_per_atom": 1.2, "centre_eV": -4.53, "lower_mark_eV": -5.2, "upper_mark_eV": -2.9}, "Ti 3d": {"electrons_per_atom": 2.0, "centre_eV": -3.43, "lower_mark_eV": -4.8, "upper_mark_eV": -1.8}, "O 2p": {"electrons_per_atom": 5.0, "centre_eV": -2.85, "lower_mark_eV": -4.7, "upper_mark_eV": -1.6}}, "states_at_the_fermi_level_per_eV_per_atom": 0.15, "mean_states_per_eV_per_atom_in_ranges_from_the_fermi_level": {"−1.5 to 0 eV": 0.11, "−0.3 to 0 eV": 0.31, "0 to 0.3 eV": 0.18, "0 to 1.5 eV": 0.083}, "shares_at_the_fermi_level_percent": {"O 2p": 60, "Bi 6s": 22, "Ti 3d": 10, "Bi 6p": 2, "Ca 3d": 1, "the rest": 4}, "states_at_the_fermi_level_per_eV_per_atom_of_its_element": {"Ca 3d": 0.016, "Bi 6s": 0.27, "Bi 6p": 0.022, "Ti 3d": 0.12, "O 2p": 0.15}}, "structure": {"cell": {"a": 5.802, "b": 10.778, "c": 8.561, "beta": 107.77}, "sites": [["Ca", "4e", 0.0332, 0.0978, 0.1758], ["Bi", "4e", 0.4747, 0.1017, 0.8448], ["Ti", "4e", 0.3774, 0.6188, 0.053], ["O", "4e", 0.2164, 0.7336, 0.5077], ["O", "4e", 0.2263, 0.5373, 0.1818], ["O", "4e", 0.2775, 0.036, 0.0101], ["O", "4e", 0.3367, 0.2071, 0.3426], ["O", "4e", 0.352, 0.541, 0.853]], "relaxed_in": "r²SCAN", "starting_structure": "a calculated one from the Materials Project"}, "ground_state": {"method": "r²SCAN", "program": "our DFT code", "energy_above_hull_meV_per_atom": 137, "magnetic_order": "none"}, "notes_on_the_results": {"notes": ["Within 1.5 eV of the Fermi level the density of states, per eV and atom and averaged over about 0.1 eV, is highest (0.87) at the lower end of that range. Within 1.5 eV of the Fermi level it is lowest (0.000) at the upper end of that range.", "The remaining notes are on the crystal's structure and ground state.", "Learned potentials relaxed some other structures of this formula and put them higher, and DFT didn't calculate them, so one may still be lower.", "The ground state's Fermi level lies about 0.5 eV above a gap of about 0.9 eV, with 4 electrons between them for every 32 atoms, and about 0.6 eV below a gap of about 2.7 eV, with 4 holes between them for every 32 atoms."]}, "run_times": {"this_property": ["Our DFT code, r²SCAN single point with density of states, 2 runs (32 atoms, 140 k-points, 576-point k-mesh for the density of states): 4.5 min each on 16 vCPUs (Intel Xeon).", "Of these, the runs added for the analysis of the shells (methods run: r²SCAN) used 73 vCPU-minutes.", "Of these, the runs added for the analysis of the Fermi level (methods run: r²SCAN) used 73 vCPU-minutes.", "A calculation may also rest on runs that weren't added for it."]}}